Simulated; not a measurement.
{"material": "amorphous SiO₂/largely crystalline HfO₂ with an oxide layer of 75% Mg and 25% Li", "family": "dipole layers between amorphous silica and largely crystalline hafnia", "design": {"dopant": "Mg", "codopant": "Li", "share": 25}, "added_cations_1e14_per_cm2": {"Li": 1.81, "Mg": 5.44}, "method": "Learned potentials made this structure. NEP89 quenched the two films, and PET-MAD relaxed them, and then, with every mass set to 25 u, melted the middle of the stack at 5000 K, held it at 3200 K for 4.5 ps, cooled it to 1400 K in 9 ps and then to 100 K, and relaxed it. r²SCAN at 500 eV (PAW, Γ point, dipole correction) then relaxed it for up to 12 steps, towards 0.12 eV/Å. Atoms tagged 0 stayed where the potentials put them, and those tagged 2 moved as one body. The undoped stacks' and crystalline oxides' values were calculated beforehand in the DFT code, with the same PAW files. A threshold shift is the vacuum step of a blank, which is the same stack with a layer of HfO₂, less this stack's.", "check_against_measurements": "This method missed its check: for six elements, differences between mean shifts were 0.32 V off, where 0.25 was allowed and predicting no change gives 0.44. That supports a large change's direction, and not its size. The other quantities are unchecked. No measured shift was compared for Li.", "limits": "There is no silicon channel, gate metal or fixed charge, and the layer was put at the interface by hand. The potentials have no explicit long-range electrostatics. PET-MAD's energies favour large dipoles more than r²SCAN's do, so it probably exaggerates differences between layers. The slab's free faces can set its gap. The melt's height is fixed by an assumed volume for each oxide, which the added thickness mostly repeats.", "note": "This is one small glass. Its step scatters from glass to glass by 0.6 to 1.2 V, depending on the layer, so only the mean of many is a prediction. A state's shares are as the DFT code divides it among the atoms, and another division would give other shares.", "zero_of_the_shifts": "The blank only adds HfO₂ to HfO₂, which should shift nothing, yet its vacuum step lies 0.26 ± 0.05 V from that of the stack with no layer, for an unknown cause. So the zero of these shifts is unsure by about that much, and those from the blank were mostly more negative than the measured ones.", "threshold_shift_of_all_cells_V": {"mean": -0.521, "standard_error": 0.086, "cells": 126, "mean_from_the_stack_with_no_layer": -0.262}, "r2SCAN": {"vacuum_step_hafnia_less_silica_eV": -0.888, "slab_gap_eV": 4.133, "highest_filled_state_shares": {"O": 0.95, "Si": 0.0, "Hf": 0.04, "Li": 0.0, "Mg": 0.01}, "lowest_empty_state_shares": {"O": 0.4, "Si": 0.0, "Hf": 0.59, "Li": 0.0, "Mg": 0.0}, "threshold_shift_V": -1.497, "largest_force_left_eV_per_angstrom": 0.116, "dopants": {"Li": {"effective_coordination_number": 3.53, "oxygen_bond_angstrom": 1.97, "share_of_its_oxygens_on_Si": 0.62, "share_of_its_oxygens_on_Hf": 0.38}, "Mg": {"effective_coordination_number": 4.05, "oxygen_bond_angstrom": 2.014, "share_of_its_oxygens_on_Si": 0.61, "share_of_its_oxygens_on_Hf": 0.56}}, "Si_O_Si_bridges": 40, "oxygens_on_one_Si": 16, "O_O_bonds": 0}, "structure_from_the_learned_potentials": {"cell_angstrom": [10.5, 10.5, 28.0], "elements": "O Si Si Si O O O Si O O O Si Si O Si O Si Si Si O Si O O Si O O O Si Si O O O O O Si O O Si O O Si O O O O Si O O Si O O O O Si O Si O O O Si Si O O Si O O O O O O O O Hf O O Hf O O O O Hf O O Hf Hf O Hf O O O Hf O Hf O O O O O Hf O Hf O O O Hf O O Hf O O Hf Hf O O Hf O O O O Hf Hf O O O O Hf O Hf O O Hf O O O Hf O O O Hf O Hf O O Hf Li O Mg O O O Mg Mg O Mg O Li O Mg Mg", "tags": "111000111110010001101110010110011100010110000011001010110000011100100001212122111212211222111112212121112212111121222211221111222212112222221121111111111111111", "positions_angstrom": [[2.601, 2.45, 11.742], [3.353, 3.854, 11.567], [6.36, 7.463, 9.388], [1.159, 3.825, 6.176], [6.919, 7.622, 6.192], [6.469, 1.469, 6.413], [10.117, 4.025, 10.088], [8.797, 3.575, 11.016], [9.599, 10.402, 13.106], [7.777, 0.537, 11.337], [8.481, 4.828, 14.553], [8.874, 3.632, 6.502], [10.361, 4.846, 8.677], [2.542, 9.862, 13.819], [3.841, 4.795, 5.98], [1.033, 4.197, 7.763], [7.846, 0.888, 7.091], [7.141, 1.264, 10.032], [4.679, 10.034, 10.122], [4.77, 3.497, 5.581], [7.527, 6.251, 12.113], [10.244, 0.85, 10.53], [4.086, 10.109, 11.601], [8.081, 8.376, 7.076], [1.217, 0.791, 8.413], [8.593, 7.198, 12.901], [1.856, 8.238, 7.594], [3.211, 10.312, 15.216], [0.723, 10.318, 9.684], [8.982, 2.022, 6.795], [10.392, 9.069, 9.046], [4.508, 4.073, 12.722], [5.464, 8.612, 10.061], [2.16, 10.126, 16.494], [2.26, 1.358, 7.31], [3.602, 4.779, 7.579], [3.718, 9.927, 8.803], [9.28, 0.859, 11.874], [2.317, 4.683, 5.388], [7.618, 2.83, 10.189], [2.027, 6.016, 13.094], [7.567, 8.204, 8.635], [1.594, 2.268, 6.161], [10.159, 4.002, 5.55], [4.715, 6.122, 5.658], [6.066, 3.047, 6.464], [2.256, 5.05, 11.774], [5.572, 0.91, 9.969], [0.318, 7.854, 8.069], [0.245, 6.421, 8.843], [1.644, 9.727, 10.81], [8.157, 9.908, 6.534], [6.426, 2.638, 14.902], [4.162, 3.597, 8.522], [9.431, 2.519, 12.12], [4.898, 5.363, 13.678], [7.372, 3.883, 5.94], [3.384, 2.216, 8.123], [7.768, 0.681, 8.676], [3.17, 9.232, 7.427], [5.41, 7.195, 6.668], [4.026, 3.969, 10.081], [6.971, 6.635, 10.628], [7.815, 3.424, 15.22], [5.585, 6.609, 8.183], [2.811, 0.039, 6.534], [1.381, 7.414, 12.632], [9.612, 7.793, 6.948], [8.996, 4.578, 7.824], [4.389, 8.449, 6.736], [5.712, 3.369, 8.036], [8.255, 4.834, 11.8], [4.19, 0.01, 22.184], [4.646, 9.724, 15.623], [5.662, 0.012, 20.799], [2.925, 0.102, 18.398], [2.897, 8.768, 22.556], [8.182, 7.01, 20.604], [7.21, 0.082, 16.827], [7.057, 8.73, 18.777], [8.548, 7.021, 15.129], [8.185, 3.511, 20.606], [9.838, 10.399, 16.791], [4.19, 3.511, 22.186], [6.774, 5.264, 21.09], [4.721, 7.213, 16.873], [0.231, 3.606, 18.422], [5.657, 7.012, 20.796], [0.091, 1.76, 22.607], [0.09, 8.762, 22.609], [4.659, 2.689, 15.905], [7.234, 6.844, 16.838], [7.612, 3.389, 18.551], [6.947, 1.598, 19.067], [0.436, 3.756, 16.497], [2.937, 0.012, 20.598], [5.338, 8.76, 22.612], [1.741, 8.868, 18.864], [9.442, 3.511, 22.187], [7.381, 8.638, 15.155], [1.524, 5.265, 21.085], [1.737, 4.894, 18.89], [9.02, 2.334, 15.058], [3.584, 6.344, 13.61], [1.527, 1.763, 21.083], [0.406, 7.014, 20.794], [5.168, 4.87, 15.207], [6.777, 1.761, 21.092], [4.315, 9.189, 18.36], [9.292, 2.128, 18.274], [6.049, 8.882, 16.796], [8.503, 6.871, 18.488], [5.662, 3.512, 20.799], [6.878, 5.374, 18.975], [1.526, 8.764, 21.082], [0.411, 0.013, 20.793], [0.088, 5.262, 22.609], [5.335, 5.262, 22.612], [9.333, 4.945, 18.763], [3.466, 3.578, 18.54], [9.44, 7.012, 22.186], [8.188, 0.005, 20.606], [4.21, 5.511, 18.648], [9.574, 8.641, 18.568], [3.972, 1.61, 17.58], [8.407, 0.01, 18.382], [2.935, 3.514, 20.602], [9.445, 0.009, 22.185], [8.148, 5.264, 22.56], [8.151, 1.764, 22.561], [0.386, 8.582, 16.974], [2.895, 5.267, 22.556], [9.747, 6.803, 16.826], [7.604, 4.086, 16.698], [6.775, 8.762, 21.089], [2.93, 7.021, 20.6], [0.409, 3.514, 20.794], [2.898, 1.764, 22.555], [4.187, 7.013, 22.184], [5.338, 1.761, 22.612], [3.294, 7.372, 18.358], [1.749, 1.991, 18.931], [8.148, 8.761, 22.562], [5.703, 5.499, 17.194], [10.104, 1.745, 16.481], [5.466, 3.494, 17.743], [10.278, 3.905, 14.638], [1.944, 7.123, 16.918], [10.09, 8.366, 14.981], [1.207, 5.226, 14.249], [10.25, 8.484, 13.039], [8.604, 10.319, 15.161], [6.225, 6.093, 13.095], [3.256, 0.955, 12.767], [3.156, 3.937, 16.572], [0.912, 2.493, 10.843], [3.537, 1.424, 14.776], [2.654, 8.846, 12.167], [1.728, 5.29, 16.22]]}, "structure_after_r2SCAN": {"cell_angstrom": [10.5, 10.5, 28.0], "elements": "O Si Si Si O O O Si O O O Si Si O Si O Si Si Si O Si O O Si O O O Si Si O O O O O Si O O Si O O Si O O O O Si O O Si O O O O Si O Si O O O Si Si O O Si O O O O O O O O Hf O O Hf O O O O Hf O O Hf Hf O Hf O O O Hf O Hf O O O O O Hf O Hf O O O Hf O O Hf O O Hf Hf O O Hf O O O O Hf Hf O O O O Hf O Hf O O Hf O O O Hf O O O Hf O Hf O O Hf Li O Mg O O O Mg Mg O Mg O Li O Mg Mg", "tags": "111000111110010001101110010110011100010110000011001010110000011100100001212122111212211222111112212121112212111121222211221111222212112222221121111111111111111", "positions_angstrom": [[2.471, 2.44, 11.6], [3.252, 3.83, 11.481], [6.348, 7.47, 9.362], [1.159, 3.825, 6.176], [6.919, 7.622, 6.192], [6.469, 1.469, 6.413], [10.11, 4.017, 10.065], [8.766, 3.579, 10.952], [9.58, 10.413, 13.01], [7.708, 0.582, 11.332], [8.404, 4.865, 14.338], [8.874, 3.632, 6.502], [10.361, 4.846, 8.677], [2.387, 9.805, 13.664], [3.841, 4.795, 5.98], [1.033, 4.197, 7.763], [7.846, 0.888, 7.091], [7.104, 1.285, 10.003], [4.688, 10.039, 10.104], [4.77, 3.497, 5.581], [7.473, 6.231, 12.022], [10.144, 0.86, 10.44], [4.074, 10.075, 11.564], [8.081, 8.376, 7.076], [1.217, 0.791, 8.413], [8.538, 7.218, 12.734], [1.856, 8.238, 7.594], [3.117, 10.296, 15.013], [0.689, 10.346, 9.67], [8.982, 2.022, 6.795], [10.392, 9.069, 9.046], [4.357, 4.045, 12.669], [5.481, 8.626, 10.042], [2.076, 10.127, 16.287], [2.26, 1.358, 7.31], [3.602, 4.779, 7.579], [3.718, 9.927, 8.803], [9.227, 0.884, 11.813], [2.317, 4.683, 5.388], [7.59, 2.845, 10.124], [1.933, 6.013, 12.885], [7.567, 8.204, 8.635], [1.594, 2.268, 6.161], [10.159, 4.002, 5.55], [4.715, 6.122, 5.658], [6.066, 3.047, 6.464], [2.156, 5.032, 11.583], [5.539, 0.935, 9.927], [0.318, 7.854, 8.069], [0.245, 6.421, 8.843], [1.601, 9.835, 10.844], [8.157, 9.908, 6.534], [6.308, 2.721, 14.6], [4.162, 3.597, 8.522], [9.425, 2.536, 12.048], [4.787, 5.388, 13.52], [7.372, 3.883, 5.94], [3.384, 2.216, 8.123], [7.768, 0.681, 8.676], [3.17, 9.232, 7.427], [5.41, 7.195, 6.668], [4.04, 3.964, 10.066], [6.921, 6.563, 10.537], [7.712, 3.451, 14.961], [5.585, 6.609, 8.183], [2.811, 0.039, 6.534], [1.292, 7.392, 12.386], [9.612, 7.793, 6.948], [8.996, 4.578, 7.824], [4.389, 8.449, 6.736], [5.712, 3.369, 8.036], [8.223, 4.83, 11.719], [4.114, 0.0, 21.918], [4.559, 9.707, 15.375], [5.587, 0.002, 20.533], [2.857, 0.112, 18.162], [2.822, 8.758, 22.29], [8.107, 7.0, 20.338], [7.146, 0.089, 16.563], [6.973, 8.744, 18.52], [8.504, 7.021, 14.934], [8.11, 3.501, 20.339], [9.778, 10.402, 16.568], [4.115, 3.501, 21.92], [6.699, 5.254, 20.824], [4.684, 7.228, 16.65], [0.149, 3.568, 18.172], [5.582, 7.002, 20.53], [0.016, 1.75, 22.341], [0.015, 8.752, 22.343], [4.543, 2.708, 15.64], [7.196, 6.83, 16.605], [7.531, 3.368, 18.287], [6.858, 1.582, 18.8], [0.332, 3.727, 16.251], [2.861, 0.002, 20.332], [5.262, 8.75, 22.346], [1.672, 8.861, 18.617], [9.367, 3.501, 21.921], [7.319, 8.621, 14.924], [1.448, 5.255, 20.818], [1.647, 4.881, 18.614], [8.908, 2.36, 14.808], [3.497, 6.397, 13.355], [1.452, 1.753, 20.817], [0.331, 7.004, 20.528], [5.027, 4.913, 15.041], [6.702, 1.751, 20.826], [4.245, 9.205, 18.105], [9.203, 2.107, 18.016], [5.982, 8.889, 16.556], [8.46, 6.838, 18.243], [5.587, 3.502, 20.533], [6.814, 5.356, 18.725], [1.451, 8.754, 20.816], [0.336, 0.003, 20.527], [0.013, 5.252, 22.343], [5.26, 5.252, 22.346], [9.261, 4.915, 18.505], [3.379, 3.573, 18.272], [9.364, 7.002, 21.92], [8.113, -0.005, 20.34], [4.125, 5.504, 18.387], [9.496, 8.627, 18.331], [3.897, 1.602, 17.324], [8.326, 0.008, 18.13], [2.859, 3.504, 20.336], [9.369, -0.001, 21.919], [8.073, 5.254, 22.294], [8.076, 1.754, 22.295], [0.328, 8.586, 16.771], [2.819, 5.257, 22.289], [9.73, 6.768, 16.607], [7.503, 4.084, 16.446], [6.7, 8.752, 20.823], [2.855, 7.011, 20.334], [0.334, 3.504, 20.528], [2.823, 1.754, 22.289], [4.112, 7.003, 21.918], [5.263, 1.751, 22.346], [3.236, 7.378, 18.103], [1.665, 1.974, 18.675], [8.073, 8.751, 22.296], [5.645, 5.511, 16.975], [10.0, 1.747, 16.216], [5.364, 3.489, 17.465], [10.188, 3.906, 14.406], [1.907, 7.137, 16.662], [10.039, 8.367, 14.785], [1.124, 5.232, 14.044], [10.235, 8.509, 12.871], [8.543, 10.269, 14.949], [6.144, 6.076, 12.961], [3.039, 0.895, 12.582], [3.022, 3.906, 16.315], [0.79, 2.507, 10.776], [3.418, 1.396, 14.548], [2.657, 8.769, 12.061], [1.6, 5.29, 16.036]]}, "run_times": ["melt and quench of 2 cells with the learned potential PET-MAD, 64 runs (159 atoms): 2,486 to 4,878 s each on 4 vCPUs (AMD EPYC, Intel Xeon).", "r²SCAN relaxation, 127 runs (159 atoms): 87 to 1,360 s each on 16 vCPUs (AMD EPYC, Intel Xeon).", "HSE06 single point, 4 runs (159 atoms): 569 to 758 s each on 16 vCPUs (Intel Xeon)."]}